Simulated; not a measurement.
{"formula": "LaGaO3", "space_group": "Pnma", "property": "the electronic and static permittivities, Born charges and optical vibrations at Γ", "method": {"name": "the dielectric response, starting from the crystal as relaxed in B3LYP", "program": "our DFT code", "run_in": "B3LYP", "by_quantity": ["birefringence: B3LYP, of the electrons alone, at long wavelengths; in size", "refractive index: B3LYP, of the electrons alone, at long wavelengths"], "in_general": "Perturbation theory gives the electronic permittivity and, except in most magnets, the Born charges. Where it can't take the ground state's functional, another stands in. Harmonic vibrations give the ions' part. Against measurements, r²SCAN's electronic permittivity was typically 5% off (HSE06's 2%), at worst 31% high or 66% low, and the top frequency 3%. Across 120 crystals, r²SCAN's static permittivity was typically 4% off below 20, and 21% above. Our DFT code gives the electrons' response and force constants. A repeat uses VASP. Our own scripts take slopes where runs give only forces or Berry phases, impose symmetry and sum rules, find the modes, and apply Gonze and Lee's formulas.", "caveats": ["Our DFT code calculated the response to a field and the vibrations at Γ by perturbation theory in B3LYP, for the relaxed crystal. The force constants come from a coarser k-mesh than usual, and are corrected by the change that r²SCAN shows between the two. The field's k-mesh was a little too coarse. So the response is corrected by two thirds of the change that r²SCAN shows from that mesh to a converged one, since HSE06's electronic permittivity changed by about that share in our tests."]}, "structure": {"cell": {"a": 5.583, "b": 7.871, "c": 5.557}, "sites": [["La", "4c", 0.0319, 0.25, 0.4929], ["Ga", "4a", 0, 0, 0], ["O", "4c", -0.0148, 0.25, 0.9264], ["O", "8d", 0.2171, 0.5395, 0.7179]], "relaxed_in": "B3LYP", "starting_structure": "a measured one from the Crystallography Open Database"}, "values": {"electronic_permittivity": 4.35, "static_permittivity": 28.2, "refractive_index": 2.086, "birefringence": 0.026, "lowest_optical_vibration_at_Γ_in_cm⁻¹": 84, "highest_vibration_at_Γ_without_the_longitudinal_shift_in_cm⁻¹": 670, "highest_vibration_at_Γ_with_the_longitudinal_shift_in_cm⁻¹": 670}, "notes_on_the_results": {"notes": ["Our DFT code calculated the response to a field and the vibrations at Γ by perturbation theory in B3LYP, for the relaxed crystal. The force constants come from a coarser k-mesh than usual, and are corrected by the change that r²SCAN shows between the two. The field's k-mesh was a little too coarse. So the response is corrected by two thirds of the change that r²SCAN shows from that mesh to a converged one, since HSE06's electronic permittivity changed by about that share in our tests. Uncorrected, its mean is 4.34.", "Electronic permittivity ε∞, with the ions held: 4.33 along a, 4.31 along b and 4.41 along c, with a mean of 4.35. Well below the gap and above the vibrations, the mean gives a refractive index of 2.086, and the birefringence is 0.026.", "Born charges in e, as means over directions: La +4.19, Ga +3.42, O1 −2.55 (principal values −2.77, −2.68 and −2.19), O2 −2.54 (principal values −2.82, −2.45 and −2.34).", "Static permittivity, with the ions free and the cell held: 30.3 along a, 27.4 along b and 26.9 along c, with a mean of 28.2. Of the 23.9 that the ions add to the mean, 3.56 comes from the vibration at 154 cm⁻¹ (kinetic energy 44% La, 30% Ga and 25% O), 3.02 from that at 250 cm⁻¹ (61% O and 38% Ga) and 2.87 from that at 246 cm⁻¹ (57% Ga and 42% O). The lowest vibration that adds 0.1 or more is at 108 cm⁻¹ (79% La and 19% Ga), and adds 0.16. The polar vibrations' mean frequency, weighted by what each adds and taken over inverse squares, is 192 cm⁻¹.", "Optical vibrations at Γ, without the longitudinal shift, run from 84 to 670 cm⁻¹, and number 57. The lowest one's kinetic energy is 89% La and 11% O, and the highest one's 100% O. With the field that a long polar wave brings, the polar vibrations reach 621 cm⁻¹ at most, so the highest frequency is still the 670 of one that isn't polar."]}, "run_times": {"this_calculation": ["Our DFT code, B3LYP DFPT Γ-point phonons with their ground state (20 atoms, 3×3×3 k-mesh): 30 min on 16 vCPUs (Intel Xeon).", "Our DFT code, r²SCAN DFPT Γ-point phonons with their ground state, 2 runs (20 atoms): 95 s (3×3×3 k-mesh) and 1.9 min (36 k-points) on 16 vCPUs (AMD EPYC).", "Our DFT code, B3LYP single point (20 atoms, 18 k-points): 30 s on 16 vCPUs (AMD EPYC).", "Our DFT code, B3LYP DFPT permittivity and Born charges with their ground state (20 atoms, 18 k-points): 4.1 min on 16 vCPUs (AMD EPYC).", "Our DFT code, r²SCAN DFPT permittivity and Born charges with their ground state, 2 runs (20 atoms): 32 s (18 k-points) and 82 s (36 k-points, 144-point k-mesh for the field's response in a reduced basis) on 16 vCPUs (AMD EPYC).", "Together these used 11 vCPU-hours."]}}